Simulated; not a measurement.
{"formula": "Cs3Cu2Cl5", "space_group": "Pnma", "property": "refractive index and optical absorption", "method": {"name": "r²SCAN+rVV10 by independent particles, moved to HSE06's gap, without excitons, local fields, phonons or spin–orbit coupling", "program": "dft", "known_error": "In our tests on 54 crystals with direct gaps over 1.2 eV, it missed the refractive index measured below the gap by 3% on average, while Abbe numbers were about a quarter too high, and absorption near the edge was often only half the measured."}, "notes": ["The onsets rest on HSE06's gap, which is too narrow in such halides, and leave out excitons, which lower a real edge and so take back part of that error. In our tests on five, that gap lay from 1.5 eV under the measured edge of absorption to 0.3 above it.", "The remaining notes are on the crystal's structure and ground state.", "r²SCAN binds monovalent Cu in halides too weakly against divalent Cu and the metal, by 0.3 to 0.5 eV for each Cu atom in our tests against measurement. So it makes the real CuCl, CuBr and CuI unstable, and halides with less Cu too stable.", "r²SCAN+rVV10 puts Cu's and Ag's filled d levels too high, so such a compound's gap is typically 1 to 2 eV too narrow, and can close."], "caution": "The crystal's structure or ground state is in some doubt; see the notes after the results.", "values": {"refractive_index_at_long_wavelengths": 1.7, "electronic_permittivity": 2.9, "refractive_index_at_589_nm": 1.73, "refractive_index_at_589_nm_by_polarisation": {"along a": 1.71, "along b": 1.73, "along c": 1.74}, "birefringence_at_long_wavelengths": 0.025, "birefringence_at_589_nm": 0.027, "abbe_number": 40, "onset_of_direct_absorption_at_1_per_μm_eV": 4.56, "onset_above_band_gap_eV": 0.32, "onset_of_direct_absorption_at_10_per_μm_eV": 5.61, "direct_absorption_at_589_nm_per_μm": 0, "efficiency_of_an_ideal_solar_cell_0.5_μm_thick_by_direct_absorption_percent": 0.0}, "structure": {"cell": {"a": 9.154, "b": 10.459, "c": 12.788}, "sites": [["Cs", "4c", 0.1011, 0.25, 0.0486], ["Cs", "8d", 0.0402, 0.5116, 0.3182], ["Cu", "4c", 0.202, 0.25, 0.4435], ["Cu", "4c", 0.2627, 0.25, 0.6315], ["Cl", "4c", 0.1773, 0.25, 0.7928], ["Cl", "4c", 0.3018, 0.25, 0.2858], ["Cl", "4c", 0.4686, 0.25, 0.0091], ["Cl", "8d", 0.191, 0.564, 0.051]], "relaxed_in": "r²SCAN+rVV10", "starting_structure": "a measured one from the Crystallography Open Database"}, "ground_state": {"method": "r²SCAN+rVV10", "program": "dft", "energy_above_hull_meV_per_atom": 9, "magnetic_order": "none"}, "notes_on_the_results": {"notes": ["Every transition is moved up by 1.34 eV, which makes the least direct gap 4.24 eV, as in HSE06. That is also its band gap.", "The transition across r²SCAN+rVV10's least direct gap, at Γ, is weak: its Kane energy 2|p|²/m is 0.17 eV, as a mean over polarisations (0.36 along a, 0.00 along b and 0.14 along c). That is summed over the 2 transitions within about 0.03 eV of the lowest. The first transition at that point whose mean Kane energy is 1 eV or more lies 2.11 eV higher.", "Direct absorption that is under 1 per μm, but can still matter in a thick piece, begins at the least direct gap of 4.24 eV.", "Some polarisation reaches 1 per μm at 4.52 eV, and at 4.65 eV all of them do, a spread of 0.13 eV. By axis, it is first reached at 4.62 eV along a, 4.52 eV along b and 4.65 eV along c.", "Up to 11 eV, the mean ε₂, smoothed by 0.1 eV, has peaks of 0.68 at 5.7 eV, 1.6 at 6.6 eV and 4.2 at 9.5 eV.", "The remaining notes are on the crystal's structure and ground state.", "The crystal's relaxation moved far from the starting structure."]}, "run_times": {"this_property": ["HSE06 single point with band energies (40 atoms, 4 k-points, bands at 6 k-points): 50 s on 32 vCPUs (AMD EPYC).", "r²SCAN+rVV10 single point with independent-particle optics (40 atoms, 3×3×3 k-mesh, 412 bands, k·p interpolation between the k-points): 89 s on 16 vCPUs (AMD EPYC).", "r²SCAN+rVV10 single point with independent-particle optics (40 atoms, 3×3×3 k-mesh, 1 k-point for the optics, 88 empty bands): 56 s on 16 vCPUs (AMD EPYC).", "Together these used 65 vCPU-minutes."]}}